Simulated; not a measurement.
{"formula": "MnN", "space_group": "Pmmn", "property": "surface energy and work function", "of": {"face": "(0 1 0)", "termination": "N, with Mn at 0.12 Å beneath it as cut"}, "method": {"name": "r²SCAN on a slab", "program": "dft", "known_error": "In our r²SCAN tests on four faces of Fe and Ni, work functions were 0.25 to 1.0 eV too low, and Fe's mean surface energy matched measurement; other magnets' are untested."}, "notes": ["The slab was started in the crystal's magnetic order, and no other was tried at the face.", "The surface stress is rough: in our test on one face of a metal, it went from 0.8 to 1.9 N/m with the mesh and the thickness.", "The moments are sizes, for each element's outermost atoms, however deep those lie. Each is within a sphere whose radius is about 0.4 of its atom's shortest bond, so a change in that bond at the face changes the value by that alone.", "The cut breaks 13.9 Mn–Mn (2.63 Å) and 13.9 Mn–N (1.90 Å) bonds per nm², for the two new faces together.", "The slab is bare and stoichiometric. A learned potential (PET-OMat) chose its cut and starting positions, from which r²SCAN relaxed it. A reconstruction may have been missed, and no other thickness was tried.", "The remaining notes are on the crystal's structure and ground state.", "r²SCAN can give a metal moments that are too large, or that the real one lacks, and can choose the wrong order.", "r²SCAN's large moments on Mn made several metals' volumes over 5% too large in our tests."], "structure": {"origin_choice": 2, "cell": {"a": 3.477, "b": 9.763, "c": 4.124}, "sites": [["Mn", "2a", 0.25, 0.25, 0.0559], ["Mn", "4e", 0.25, 0.6, 0.4684], ["N", "2b", 0.25, 0.75, 0.1924], ["N", "4e", 0.25, 0.0878, 0.3491]], "relaxed_in": "r²SCAN", "starting_structure": "a calculated one from the Alexandria database", "slab": {"atoms": 24, "thickness_A": 19.5, "surface_cell": {"a": 3.48, "b": 4.12, "gamma": 90.0}}}, "values": {"surface_energy_J_per_m2": 1.46, "work_function_eV": 4.75, "tensile_surface_stress_averaged_over_directions_N_per_m": 3.4, "outer_atoms_move_out_from_slab_middle_A": {"N": 0.06}, "moment_within_spheres_of_topmost_atoms_μB": {"Mn": 2.76}, "their_moment_within_spheres_in_the_crystal_μB": {"Mn": 2.48}}, "ground_state": {"method": "r²SCAN", "program": "dft", "energy_above_hull_meV_per_atom": 174, "magnetic_order": "antiferromagnetic"}, "notes_on_the_results": {"notes": ["The remaining notes are on the crystal's structure and ground state.", "The crystal lies 174 meV per atom above another structure of this formula, one from the Materials Project in space group Fm-3m."]}, "run_times": {"this_property": ["The learned potential PET-OMat, first guess at the structure, which DFT may not use (12 atoms): 8 s on 4 vCPUs (AMD EPYC).", "The learned potential PET-OMat, screening and relaxations of candidate slabs, 3 runs (at most 96 atoms): from 40 s (1 face) to 4.2 min (13 faces) on 16 vCPUs, summing to 6.8 min.", "r²SCAN relaxation in a fixed cell, 3 runs (spin-polarised, cell with vacuum, 7 steps): from 45 s (24 atoms, 99 k-points) to 2.1 min (60 atoms, 28 k-points) on 16 vCPUs (AMD EPYC), summing to 4.5 min.", "r²SCAN single point, 6 runs (spin-polarised): from 36 s (12 atoms, 1,568 k-points) to 4.1 min (60 atoms, 66 k-points, cell with vacuum) on 16 vCPUs, summing to 8.1 min.", "Together these used 5.2 vCPU-hours.", "These runs were for 3 cuts of its faces together."]}}